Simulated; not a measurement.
{"formula": "Rb3La3NpSe8", "space_group": "R-3m", "property": "band gap", "method": {"name": "HSE06, without phonons or spin–orbit coupling", "program": "dft", "known_error": "We have no test on such magnets, and in our tests on four magnetic dioxides of actinides HSE06 missed the measured gap by 0.3 eV on average."}, "notes": ["Whether the gap is direct is judged in the zone of the magnetic cell, which is twice as large as the crystal's primitive cell and folds its bands.", "Spin–orbit coupling, which is left out, splits a partly filled f shell, and may change this gap markedly.", "The remaining notes are on the crystal's structure and ground state.", "A partly filled 5f shell has several states in r²SCAN, and a calculation can end in one that is up to 0.1 eV per atom above the lowest, with another gap and another ranking of the magnetic orders.", "The ground state's moments on neptunium are the spins alone, without the orbital moments that spin–orbit coupling brings. The real moments on neptunium, and their order, may be quite different, or they may vanish.", "r²SCAN puts the filled 5f levels of neptunium too high and the empty ones too low, so the real gap may be much wider than r²SCAN's.", "r²SCAN+rVV10 can choose the wrong magnetic order, or give one to a crystal that really has none."], "caution": "The crystal's structure or ground state is in some doubt; see the notes after the results.", "structure": {"cell": {"a": 8.748, "c": 23.907}, "sites": [["Rb", "9d", 0.5, 0, 0.5], ["La", "9e", 0.5, 0, 0], ["Np", "3a", 0, 0, 0], ["Se", "6c", 0, 0, 0.2652], ["Se", "18h", 0.158, 0.842, 0.065]], "relaxed_in": "r²SCAN+rVV10", "starting_structure": "a calculated one from the Alexandria database"}, "values": {"band_gap_eV": 2.53, "gap_type": "direct", "least_direct_gap_eV": 2.53, "band_gap_with_spin_orbit_eV": null}, "ground_state": {"method": "r²SCAN+rVV10", "program": "dft", "energy_above_hull_meV_per_atom": 23, "band_gap_eV": 1.4, "band_gap_with_spin_orbit_eV": 1.24, "magnetic_order": "antiferromagnetic", "kind_of_order_is_decided_in_this_method": false}, "notes_on_the_results": {"notes": ["HSE06 with spin–orbit coupling isn't set up here for magnets. The change that the coupling makes in r²SCAN+rVV10 would leave a gap of 2.37 eV, but what it does to this partly filled shell there needn't hold in HSE06.", "The remaining notes are on the crystal's structure and ground state.", "The magnetic order is undecided, since the orders that were compared may have ended in different structures or states.", "The ground state's band edges weren't searched for again with spin–orbit coupling, so its gap with that may be too wide."]}, "run_times": {"this_property": ["HSE06 single point with band energies, 2 runs (30 atoms, 4 k-points, bands at 3 k-points, spin-polarised): 13 to 16 min each on 32 vCPUs (Intel Xeon).", "PBEsol+U single point, 2 runs (30 atoms, 3 k-points, spin-polarised): 29 s to 2.3 min each on 4 vCPUs (Intel Xeon).", "PBEsol+U single point (30 atoms, 3 k-points, spin-polarised): 90 s on 16 vCPUs (Intel Xeon).", "PBEsol+U search for the lowest filling of the orbitals (30 atoms, 3 k-points, spin-polarised, light settings): 3.4 min on 4 vCPUs (Intel Xeon).", "Together these used 17 vCPU-hours."]}}